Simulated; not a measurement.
{"series": "Capture at the levels of Y_Al–Y_Al in wurtzite AlN", "what_changes": "the charge", "about": "These values are gathered from the members' own records, and the series may have further members that aren't given here. A pair of members is compared in the methods that have both. The methods disagree on it if two put it in opposite orders, each by more than any stated margin, and it's otherwise too close to tell if one is within that margin. Signs are counted likewise. A percentage is null where the mean size is within the margin. Agreement between methods doesn't show that they're right.", "quantities": [{"quantity": "the level above the valence band, in eV", "methods_and_checks": ["DFT, in supercells of 120 to 224 sites, with the screened hybrid HSE06, r²SCAN with 1/ε∞ of exact exchange (DD-r²SCAN), the middle-range hybrid HISS and plain r²SCAN. Each has its own band edges and its own curves, along the line between the two charges' minima. A small v is a vacancy. HSE06's levels passed their lab check, missing 55 measured ones, mostly in Si, Ge and GaN, by 0.13 eV on average (10% of the gap), while HISS's and r²SCAN's failed it. HSE06's differences within a host missed by 0.14 eV, nearly their own mean size, its only three in oxides were about 0.4 eV too shallow, and no gate oxide or silicon nitride was checked."], "members": [{"member": "(+1/0)", "note": "Its own record has further notes. It's outside the gap in r²SCAN.", "HSE06": 0.19, "DD-r²SCAN": 0.69, "HISS": 0.56, "r²SCAN": -0.13}, {"member": "(0/-1)", "note": "Its own record has further notes.", "HSE06": 5.46, "DD-r²SCAN": 5.99, "HISS": 6.03, "r²SCAN": 4.85}], "agreement": {"margin": 0.03, "all methods": {"on_each_member's_sign": {"agree": 1, "disagree": 1}, "on_each_pair's_order": {"agree": 1, "disagree": 0}}, "DD-r²SCAN against HSE06": {"on_each_member's_sign": {"agree": 2, "disagree": 0}, "on_each_pair's_order": {"agree": 1, "disagree": 0}, "mean_difference": 0.515, "mean_absolute_difference_as_percent_of_the_mean_size": 18.2, "mean_absolute_difference_in_changes_between_members_as_percent_of_their_mean_size": 0.6}, "HISS against HSE06": {"on_each_member's_sign": {"agree": 2, "disagree": 0}, "on_each_pair's_order": {"agree": 1, "disagree": 0}, "mean_difference": 0.47, "mean_absolute_difference_as_percent_of_the_mean_size": 16.6, "mean_absolute_difference_in_changes_between_members_as_percent_of_their_mean_size": 3.8}, "r²SCAN against HSE06": {"on_each_member's_sign": {"agree": 1, "disagree": 1}, "on_each_pair's_order": {"agree": 1, "disagree": 0}, "mean_difference": -0.465, "mean_absolute_difference_as_percent_of_the_mean_size": 16.5, "mean_absolute_difference_in_changes_between_members_as_percent_of_their_mean_size": 5.5}}}, {"quantity": "the mean of the two charges' relaxation energies, in eV", "methods_and_checks": ["DFT, in supercells of 120 to 224 sites, with the screened hybrid HSE06, r²SCAN with 1/ε∞ of exact exchange (DD-r²SCAN), the middle-range hybrid HISS and plain r²SCAN. Each has its own band edges and its own curves, along the line between the two charges' minima. A small v is a vacancy. These missed their lab check: 20 in HSE06, mostly in GaN, were too large by 0.17 eV on average (53% of their mean), as an offset and not a factor, though changes within a host were good to 28%."], "members": [{"member": "(+1/0)", "note": "Its own record has further notes. r²SCAN's rests on an extended curve.", "HSE06": 0.68, "DD-r²SCAN": 0.8, "HISS": 0.88, "r²SCAN": 0.42}, {"member": "(0/-1)", "note": "Its own record has further notes.", "HSE06": 0.82, "DD-r²SCAN": 0.93, "HISS": 0.92, "r²SCAN": 0.83}], "agreement": {"margin": 0.03, "all methods": {"on_each_member's_sign": {"agree": 2, "disagree": 0}, "on_each_pair's_order": {"agree": 1, "disagree": 0}}, "DD-r²SCAN against HSE06": {"on_each_member's_sign": {"agree": 2, "disagree": 0}, "on_each_pair's_order": {"agree": 1, "disagree": 0}, "mean_difference": 0.115, "mean_absolute_difference_as_percent_of_the_mean_size": 15.3, "mean_absolute_difference_in_changes_between_members_as_percent_of_their_mean_size": 7.1}, "HISS against HSE06": {"on_each_member's_sign": {"agree": 2, "disagree": 0}, "on_each_pair's_order": {"agree": 1, "disagree": 0}, "mean_difference": 0.15, "mean_absolute_difference_as_percent_of_the_mean_size": 20.0, "mean_absolute_difference_in_changes_between_members_as_percent_of_their_mean_size": 71.4}, "r²SCAN against HSE06": {"on_each_member's_sign": {"agree": 2, "disagree": 0}, "on_each_pair's_order": {"agree": 1, "disagree": 0}, "mean_difference": -0.125, "mean_absolute_difference_as_percent_of_the_mean_size": 18.0, "mean_absolute_difference_in_changes_between_members_as_percent_of_their_mean_size": 192.9}}}]}